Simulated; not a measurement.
{"formula": "AgBiSnTe3", "space_group": "P2_1/m", "property": "relaxed structure and formation energy", "method": {"name": "r²SCAN+rVV10", "program": "dft"}, "notes": ["A learned potential took the relaxation's first steps, and DFT finished it. No distortion of lower symmetry was looked for, except any that an order of spins or orbitals brings, so the crystal may be unstable against one.", "The values with spin–orbit coupling rest on a further run, with no atom moved. All the others leave it out. In our tests on four compounds of Pb, formation energies lay 0.12 eV per atom below measured enthalpies on average without the coupling, and 0.03 below with it.", "The hull is built from a list of measured and predicted phases of these elements, in the same method. Most of those were relaxed by a learned potential and then loosely by DFT, which in a few left the potential's cell as it was.", "In our tests the cohesive energies of 22 transition metals missed by 0.4 eV per atom on average, and a compound carries its elements' errors in proportion.", "Without spin–orbit coupling, which lowers free atoms of Tl, Pb, Bi and Po, the cohesive energy is too high.", "A label such as Te1 counts that element's sites, in the structure's order.", "Our list of phases has no other structure of this formula, so none was compared.", "Its two gaps alone don't show whether spin–orbit coupling has inverted the bands.", "r²SCAN+rVV10 puts Cu's and Ag's filled d levels too high, so such a compound's gap is typically 0.6 to 1.1 eV too narrow, and can close.", "With spin–orbit coupling a gap in r²SCAN+rVV10 is usually too narrow, unless the bands are inverted, so it needn't be nearer the real one than the gap without."], "caution": "Some of these results are doubtful; see the notes after them.", "values": {"formation_energy_eV_per_atom": -0.175, "energy_above_hull_meV_per_atom": 58, "cohesive_energy_eV_per_atom": 2.96, "band_gap_eV": 0.64, "gap_is_direct": false, "least_direct_gap_eV": 0.89, "density_g_per_cm3": 7.35, "volume_Å3_per_atom": 30.8, "magnetic_order": "none", "formation_energy_with_spin_orbit_eV_per_atom": -0.136, "band_gap_with_spin_orbit_eV": 0.38, "least_direct_gap_with_spin_orbit_eV": 0.59, "dimensions_of_bonding": 3, "is_polar": false, "nearest_neighbours_Å": {"Ag–Te": 2.81, "Bi–Te": 3.02, "Sn–Te": 3.14}, "neighbours": {"Ag": "4 Te (1 at 2.81, 1 at 2.93 and 2 at 2.94 Å), 2 Ag at 2.84 Å and 3 Sn (1 at 3.36 and 2 at 3.63 Å)", "Bi": "6 Te at 3.02 to 3.33 Å [BiTe₆ octahedron, uneven bonds, angles 83 to 94°]", "Sn": "6 Te (2 at 3.14, 2 at 3.27 and 2 at 3.35 Å) and 3 Ag (1 at 3.36 and 2 at 3.63 Å) [SnTe₆ trigonal prism]", "Te1": "1 Ag at 2.81 Å, 2 Bi at 3.06 Å and 2 Sn at 3.35 Å", "Te2": "3 Bi (1 at 3.02 and 2 at 3.20 Å) and 2 Sn at 3.27 Å", "Te3": "3 Ag (1 at 2.93 and 2 at 2.94 Å), 2 Sn at 3.14 Å and 1 Bi at 3.33 Å"}, "shortest_distances_of_other_pairs_Å": {"Ag–Bi": 3.82}, "lowest_mixture_of_other_formulas": [{"formula": "Bi2SnTe4", "space_group": "R-3m", "share_of_atoms": 0.583, "formation_energy_eV_per_atom": -0.279, "structure_is_from": "the Materials Project"}, {"formula": "AgSnTe2", "space_group": "R-3m", "share_of_atoms": 0.333, "formation_energy_eV_per_atom": -0.208, "structure_is_by_analogy": true}, {"formula": "Ag", "share_of_atoms": 0.083}], "energy_above_that_mixture_meV_per_atom": 58}, "structure": {"cell": {"a": 8.696, "b": 4.34, "c": 9.998, "beta": 101.58}, "sites": [["Ag", "2e", 0.0698, 0.25, 0.0822], ["Bi", "2e", 0.6797, 0.25, 0.6425], ["Sn", "2e", 0.1999, 0.25, 0.7872], ["Te", "2e", 0.0738, 0.25, 0.3644], ["Te", "2e", 0.5838, 0.25, 0.3352], ["Te", "2e", 0.729, 0.25, 0.9814]], "relaxed_in": "r²SCAN+rVV10", "before_relaxation": {"source": "a calculated one from the Alexandria database", "space_group": "P2_1/m", "cell": {"a": 8.865, "b": 4.376, "c": 10.064, "beta": 100.49}, "sites": [["Ag", "2e", 0.0697, 0.25, 0.0854], ["Bi", "2e", 0.6753, 0.25, 0.6443], ["Sn", "2e", 0.1895, 0.25, 0.7835], ["Te", "2e", 0.0803, 0.25, 0.3686], ["Te", "2e", 0.5883, 0.25, 0.3376], ["Te", "2e", 0.7353, 0.25, 0.9858]]}}, "notes_on_the_results": {"notes": ["With a gap as narrow as this crystal's, r²SCAN+rVV10 can put the wrong valley lowest, as it does in Ge.", "Through its 4 Te, Ag shares edges with 2 Ag, 2 Bi and 3 Sn, and corners with 2 Ag (Ag–Te–Ag 95°), 1 Bi and 2 Sn. Through its 6 Te, Bi shares edges with 2 Ag, 4 Bi and 2 Sn, and corners with 1 Ag and 8 Sn. Through its 6 Te, Sn shares faces with 2 Sn, edges with 3 Ag and 2 Bi, and corners with 2 Ag and 8 Bi.", "The formation energy is relative to fcc Ag, rhombohedral Bi, grey Sn and trigonal Te.", "No moments survive from a start with parallel spins.", "The band gap is indirect, from a point near k = (0.08, 0.07, −0.15) to a point near k = (0, 0.47, 0.21). The least direct gap lies at a point near k = (0.01, 0.45, −0.38). Here k is in the reciprocal axes of the conventional cell."], "on_the_method": {"known_error": "On compounds with a large volume per atom in our tests, it missed measured formation enthalpies by 0.06 eV per atom and volumes by 1.7% on average. Its competing phases and elements may have used any of our builds. Put on one zero, their energies agreed within 0.13 meV per atom in nine of ten, but about one magnetic run in fifty ended in another state."}}, "run_times": {"relaxation_and_ground_state": ["The learned potential PET-MAD, first guess at the structure, which DFT may not use (12 atoms): 10 s on 4 vCPUs (Intel Xeon).", "r²SCAN+rVV10 single point, 2 runs (12 atoms): 13 s (36 k-points) and 20 s (30 k-points, spin-polarised) on 4 vCPUs (AMD EPYC).", "r²SCAN+rVV10 single point (12 atoms, 128 k-points): 11 s on 16 vCPUs (AMD EPYC).", "r²SCAN+rVV10 relaxation, 2 runs (12 atoms): 25 s (100 k-points, 9 steps) and 37 s (48 k-points, 12 steps) on 16 vCPUs (AMD EPYC).", "r²SCAN+rVV10 single point with band energies, 4 runs (12 atoms, 72 k-points): from 11 s (bands at 45 k-points) to 16 s (bands at 85 k-points) on 16 vCPUs (AMD EPYC), summing to 53 s.", "r²SCAN+rVV10+SOC single point with band energies, 2 runs (12 atoms, 36 k-points): 24 s (bands at 16 k-points) and 24 s (with a search for the band edges over many further k-points) on 16 vCPUs (AMD EPYC).", "Together these used 49 vCPU-minutes."]}}